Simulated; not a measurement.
{"formula": "Ba2YNbO6", "space_group": "I4/m", "property": "band gap under pressure", "method": {"name": "r²SCAN, from cells of slightly less and more volume with the shape and atoms relaxed, at 0 K", "program": "dft", "known_error": "In our tests of r²SCAN on nine mostly stiff crystals without moments, the gap's dE/d ln V was on average 1.0 eV from the measured one and its dE/dP 7 meV per GPa, though a soft crystal's error per GPa can be many times that."}, "notes": ["The remaining notes are on the crystal's structure and ground state.", "In a wide-gap oxide of Ti, V, Nb, Ta, Mo or W, the gap in r²SCAN is typically 0 to 15% below the measured edge of absorption, by our tests."], "caution": "Some of these results are doubtful; see the notes after them.", "structure": {"cell": {"a": 5.964, "c": 8.486}, "sites": [["Ba", "4d", 0, 0.5, 0.25], ["Y", "2a", 0, 0, 0], ["Nb", "2b", 0, 0, 0.5], ["O", "4e", 0, 0, 0.2643], ["O", "8h", 0.2375, 0.2917, 0]], "relaxed_in": "r²SCAN", "starting_structure": "a guess, made by putting other elements into another crystal's structure, and relaxing or resizing it with learned potentials"}, "values": {"gap_slope_with_pressure_meV_per_GPa": 19.5, "gap_slope_with_log_volume_eV": -2.8, "least_direct_gap_slope_with_log_volume_eV": -3.04, "hydrostatic_bulk_modulus_GPa": 143}, "ground_state": {"method": "r²SCAN", "program": "dft", "energy_above_hull_meV_per_atom": 0, "band_gap_eV": 3.6, "magnetic_order": "none"}, "notes_on_the_results": {"notes": ["With 2% less and more volume (steps of 0.02 in ln V), and the shape and atoms relaxed, the pressure changes by +2.99 and −2.75 GPa, which is a bulk modulus of 143 GPa. Each 1% of volume changes a by 0.36% and c by 0.28%.", "The r²SCAN gap changes by +54 meV when squeezed and by −58 meV when stretched, so dE/d ln V is −2.80 eV and dE/dP is 19.5 meV per GPa.", "The least direct gap changes by +60 meV when squeezed and by −61 meV when stretched, so its dE/d ln V is −3.04 eV and its dE/dP is 21.2 meV per GPa.", "Its elastic constants didn't settle whether the structure is mechanically stable, and these results are for it with its symmetry kept."]}, "run_times": {"this_property": ["r²SCAN relaxation in a fixed cell, 5 runs (10 atoms, 245 k-points): from 6 s (1 step) to 38 s (4 steps) on 16 vCPUs, summing to 67 s.", "r²SCAN single point with band energies, 3 runs (10 atoms, 4×4×4 k-mesh): from 15 s (bands at 45 k-points) to 15 s (bands at 46 k-points) on 4 vCPUs (Intel Xeon), summing to 45 s.", "Together these used 21 vCPU-minutes."]}}